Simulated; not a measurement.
{"material": "P6₃/m Si₃N₄(10-10) on Fm-3m Ag(111)", "what": "A dielectric film's permittivity, and the inverse capacitance of its ideal interface, calculated in r²SCAN+rVV10", "check_against_measurements": "The interface capacitance from this method failed its check against measurements, so it is only an ideal, abrupt interface's and shouldn't be taken for a real device's. On six measured capacitors it did worse than guessing, being about 60 m²/F too low for two of amorphous Al₂O₃, for which sapphire stood in, and from 7 too low to 9 too high for the others. The permittivities were far better than guessing, but also missed the bars that were set beforehand: the static one through a few crystals with soft modes, and the electronic one narrowly.", "cell": {"method": "Both lattices are from r²SCAN+rVV10 in VASP, and the electrode is strained to fit the film. This is the pair's smallest fit, whose faces needn't be those that would grow. The learned potential PET-MAD, with D3's dispersion, relaxed 32 placings and chose the endings and how the two lie. r²SCAN+rVV10 in our DFT code then relaxed the stack to 0.01 eV/Å, within any symmetry that it nearly had, and with the electrode's last 3 Å held where that potential left it. The DFT runs have no spin. It wasn't searched for unstable modes, and nothing tests whether the two would react.", "film": {"bulk_lattice_lengths_A": [7.597, 7.597, 2.903], "atoms": 112, "thickness_between_outer_atoms_A": 24.5, "plane_at_the_interface_before_relaxing": "3 N and 2 Si"}, "electrode": {"bulk_lattice_lengths_A": [4.083, 4.083, 4.083], "atoms": 30, "thickness_between_outer_atoms_A": 9.6, "plane_at_the_interface_before_relaxing": "6 Ag", "strain_in_the_plane": "+1.3% and +0.5%"}, "shortest_distance_across": "2.23 Å, from the electrode's Ag to the film's N"}, "with_frozen_ions": {"method": "r²SCAN+rVV10, with electrons and then holes drawn in by a charged sheet over the film. The ions are frozen.", "program": "our DFT code", "no_value": "The gate changed the filling of the film's own levels by more than our limit, which is 2% of the added carriers, with both electrons and holes. That says nothing of a real stack's leakage, since this functional's gaps are too narrow and the levels may belong to the film's cut faces."}, "bulk_crystal": {"method": "The dielectric response of the film's bulk crystal in r²SCAN+rVV10, along the film's normal, at 0 K and in a fixed cell", "program": "our DFT code", "known_error": "Against measurements, the electronic value was 5% too high on average (41 crystals). The static one was a median of 5% off (43), but up to 60% too high where a mode is soft, and over three times too high in rutile.", "pressure_at_this_lattice_GPa": 0.1, "static_permittivity": 7.77, "electronic_permittivity": 4.01}, "structure": {"about": "As relaxed above. The first 112 atoms are the film's.", "cell_in_the_plane_A": [[2.903, 0.0], [0.0, 15.194]], "symbols": "Si N N N Si Si N N Si Si N N N Si Si N N N Si Si N N Si Si N N N Si Si N N N Si Si N N Si Si N N N Si Si N N N Si Si N N Si Si N N N Si Si N N N Si Si N N Si Si N N N Si Si N N N Si Si N N Si Si N N N Si Si N N N Si Si N N Si Si N N N Si Si N N N Si Si N N Si Si N N N Si Ag Ag Ag Ag Ag Ag Ag Ag Ag Ag Ag Ag Ag Ag Ag Ag Ag Ag Ag Ag Ag Ag Ag Ag Ag Ag Ag Ag Ag Ag", "positions_A": "0.73 3.20 41.52; 2.18 7.26 41.89; 2.18 2.52 42.00; 0.73 4.85 41.30; 2.18 5.85 41.08; 2.18 1.02 41.02; 0.73 1.55 40.05; 2.18 6.21 39.37; 0.73 6.28 38.46; 0.73 1.69 38.26; 2.18 2.55 37.82; 0.73 4.90 37.43; 0.73 0.13 37.52; 2.18 4.08 36.99; 0.73 7.50 35.79; 2.18 3.87 35.28; 2.18 6.67 35.31; 0.73 1.47 35.07; 2.18 2.29 34.60; 2.18 5.28 34.27; 0.73 5.31 33.32; 2.18 2.48 32.89; 0.73 2.51 31.94; 0.73 5.49 31.59; 2.18 6.32 31.14; 0.73 1.11 30.92; 0.73 3.90 30.91; 2.18 0.31 30.42; 0.73 3.68 29.19; 2.18 7.69 28.71; 2.18 2.87 28.70; 0.73 5.27 28.50; 2.18 6.10 28.04; 2.18 1.47 27.67; 0.73 1.50 26.72; 2.18 6.28 26.32; 0.73 6.31 25.37; 0.73 1.69 24.99; 2.18 2.53 24.55; 0.73 4.91 24.35; 0.73 0.09 24.33; 2.18 4.11 23.84; 0.74 7.47 22.61; 2.19 3.91 22.13; 2.19 6.67 22.10; 0.73 1.47 21.96; 2.18 2.30 21.49; 2.20 5.27 21.06; 0.75 5.30 20.10; 2.18 2.47 19.78; 0.73 2.50 18.83; 0.76 5.27 18.35; 2.22 6.13 17.85; 0.70 0.93 18.03; 0.76 3.73 17.70; 2.15 0.20 17.46; 0.73 10.80 41.52; 2.18 14.86 41.89; 2.18 10.12 42.00; 0.73 12.45 41.30; 2.18 13.44 41.08; 2.18 8.62 41.02; 0.73 9.15 40.05; 2.18 13.81 39.37; 0.73 13.87 38.46; 0.73 9.29 38.26; 2.18 10.14 37.82; 0.73 12.49 37.43; 0.73 7.73 37.52; 2.18 11.68 36.99; 0.73 15.09 35.79; 2.18 11.47 35.28; 2.18 14.27 35.31; 0.73 9.07 35.07; 2.18 9.89 34.60; 2.18 12.87 34.27; 0.73 12.91 33.32; 2.18 10.07 32.89; 0.73 10.11 31.94; 0.73 13.08 31.59; 2.18 13.92 31.14; 0.73 8.71 30.92; 0.73 11.49 30.91; 2.18 7.90 30.42; 0.73 11.28 29.19; 2.18 15.29 28.71; 2.18 10.47 28.70; 0.73 12.86 28.50; 2.18 13.70 28.04; 2.18 9.07 27.67; 0.73 9.10 26.72; 2.18 13.88 26.32; 0.73 13.91 25.37; 0.73 9.28 24.99; 2.18 10.12 24.55; 0.73 12.51 24.35; 0.73 7.68 24.33; 2.18 11.71 23.84; 0.72 15.07 22.61; 2.17 11.50 22.13; 2.17 14.26 22.10; 0.73 9.07 21.96; 2.18 9.90 21.49; 2.17 12.87 21.06; 0.71 12.90 20.10; 2.18 10.07 19.78; 0.73 10.09 18.83; 0.70 12.86 18.35; 2.15 13.73 17.85; 0.76 8.52 18.03; 0.70 11.33 17.70; 2.21 7.80 17.46; 1.46 11.96 6.00; 1.46 13.64 8.34; 0.00 12.76 10.69; 1.46 11.91 13.14; 1.64 13.70 15.27; 0.00 9.43 6.00; 0.00 11.11 8.34; 1.43 10.28 10.66; 2.86 9.46 12.97; 0.05 11.12 15.57; 1.46 6.90 6.00; 1.46 8.58 8.34; -0.02 7.73 10.65; 1.38 6.85 12.93; 1.38 8.59 15.20; 0.00 4.36 6.00; 0.00 6.05 8.34; 1.47 5.16 10.69; 0.01 4.31 13.14; 2.73 6.10 15.27; 1.46 1.83 6.00; 1.46 3.51 8.34; 0.03 2.68 10.66; 1.51 1.86 12.97; 1.41 3.53 15.57; 0.00 14.49 6.00; 0.00 0.98 8.34; 1.48 0.14 10.65; 0.08 14.45 12.93; 0.08 1.00 15.20"}, "run_times": ["structure search with the learned potential PET-MAD and D3 (142 atoms): 411 s on 16 vCPUs (AMD EPYC).", "r²SCAN+rVV10 relaxation of the stack in our DFT code (142 atoms): 624 s on 16 vCPUs (AMD EPYC).", "r²SCAN+rVV10 gating of the stack with frozen ions in our DFT code, 2 runs (142 atoms): 766 to 782 s each on 16 vCPUs (AMD EPYC).", "r²SCAN+rVV10 dielectric response of the bulk crystal in our DFT code (14 atoms): 41 s on 16 vCPUs (AMD EPYC)."]}